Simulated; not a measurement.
{"material": "amorphous SiO₂/largely crystalline HfO₂ with an oxide layer of 75% Mo and 25% Tc", "family": "dipole layers between amorphous silica and largely crystalline hafnia", "design": {"dopant": "Tc", "codopant": "Mo", "share": 75}, "added_cations_1e14_per_cm2": {"Mo": 5.44, "Tc": 1.81}, "method": "Learned potentials made this structure. NEP89 quenched the two films, and PET-MAD relaxed them, and then, with every mass set to 25 u, melted the middle of the stack at 5000 K, held it at 3200 K for 4.5 ps, cooled it to 1400 K in 9 ps and then to 100 K, and relaxed it. r²SCAN at 500 eV (PAW, Γ point, dipole correction) then relaxed it for up to 12 steps, towards 0.12 eV/Å. Atoms tagged 0 stayed where the potentials put them, and those tagged 2 moved as one body. The undoped stacks' and crystalline oxides' values were calculated beforehand in the DFT code, with the same PAW files. A threshold shift is the vacuum step of a blank, which is the same stack with a layer of HfO₂, less this stack's. In trials with Tc alone, no chain of bonds joined the silica to the hafnia in 8 of 11 cells. The shift of such a cell is that of two separate faces with the oxide between them, and not of a bonded gate stack.", "check_against_measurements": "This method missed its check: for six elements, differences between mean shifts were 0.32 V off, where 0.25 was allowed and predicting no change gives 0.44. That supports a large change's direction, and not its size. The other quantities are unchecked. No measured shift was compared for Mo. No measured shift was compared for Tc.", "limits": "There is no silicon channel, gate metal or fixed charge, and the layer was put at the interface by hand. The potentials have no explicit long-range electrostatics. PET-MAD's energies favour large dipoles more than r²SCAN's do, so it probably exaggerates differences between layers. The slab's free faces can set its gap. The melt's height is fixed by an assumed volume for each oxide, which the added thickness mostly repeats.", "note": "This is one small glass. Its step scatters from glass to glass by 0.6 to 1.2 V, depending on the layer, so only the mean of many is a prediction. A state's shares are as the DFT code divides it among the atoms, and another division would give other shares.", "zero_of_the_shifts": "The blank only adds HfO₂ to HfO₂, which should shift nothing, yet its vacuum step lies 0.26 ± 0.05 V from that of the stack with no layer, for an unknown cause. So the zero of these shifts is unsure by about that much, and those from the blank were mostly more negative than the measured ones.", "r2SCAN": {"vacuum_step_hafnia_less_silica_eV": -1.131, "slab_gap_eV": 1.389, "highest_filled_state_shares": {"O": 0.95, "Si": 0.0, "Hf": 0.05, "Mo": 0.0, "Tc": 0.0}, "lowest_empty_state_shares": {"O": 0.47, "Si": 0.0, "Hf": 0.01, "Mo": 0.18, "Tc": 0.34}, "threshold_shift_V": -0.252, "largest_force_left_eV_per_angstrom": 0.118, "dopants": {"Mo": {"effective_coordination_number": 4.36, "oxygen_bond_angstrom": 1.826, "share_of_its_oxygens_on_Si": 0.09, "share_of_its_oxygens_on_Hf": 0.35}, "Tc": {"effective_coordination_number": 3.85, "oxygen_bond_angstrom": 1.707, "share_of_its_oxygens_on_Si": 0.0, "share_of_its_oxygens_on_Hf": 0.38}}, "Si_O_Si_bridges": 47, "oxygens_on_one_Si": 2, "O_O_bonds": 0}, "structure_from_the_learned_potentials": {"cell_angstrom": [10.5, 10.5, 31.0], "elements": "O O O O O O O O Si O Si O O O Si O Si O O Si O Si O O Si Si Si O O O Si O O O Si O Si O O O Si O O O O O O O O Si Si Si Si O Si O O O O Si O O Si O Si O Si O O O Si Si Hf O O Hf Hf O O O O Hf O O O O O Hf O Hf O O O O Hf O O Hf O Hf O Hf O O O O O O Hf O O O O Hf Hf Hf O Hf O O Hf O O O Hf O Hf O O O Hf Hf O O Hf O Hf O O O Hf O Hf O O Mo O O O O Mo O O O Mo O O O O O Tc Tc O O O O O O O O O Mo O O O Mo Mo", "tags": "001010101101101100101000000111100101010101101000101000101111001110101011212122221212212111121121211212122211222212112122112122122122112111121211111111111111111111111111111111111", "positions_angstrom": [[5.346, 7.885, 5.436], [6.791, 5.822, 5.836], [6.937, 0.374, 10.619], [0.037, 2.566, 6.652], [6.604, 6.637, 12.106], [3.437, 4.273, 8.071], [8.768, 5.234, 12.117], [1.665, 0.792, 5.683], [3.807, 8.738, 11.373], [6.462, 3.949, 12.163], [1.586, 2.216, 6.446], [7.308, 5.069, 9.934], [0.345, 8.955, 10.974], [2.336, 8.826, 7.182], [7.47, 10.091, 9.256], [1.687, 3.387, 9.822], [7.77, 0.373, 6.284], [4.191, 5.452, 5.812], [5.491, 3.242, 14.473], [1.474, 7.513, 7.658], [4.774, 1.904, 12.338], [8.383, 5.905, 6.106], [7.542, 0.557, 7.88], [5.347, 9.317, 7.632], [9.937, 8.491, 5.896], [5.214, 8.133, 8.747], [2.143, 9.734, 5.821], [0.174, 3.529, 11.841], [4.781, 8.426, 12.587], [4.198, 8.068, 9.939], [9.999, 10.291, 10.722], [5.153, 6.782, 7.831], [8.458, 3.424, 7.971], [2.266, 1.871, 11.876], [2.932, 2.97, 8.886], [3.692, 10.323, 11.095], [5.375, 6.476, 6.234], [7.167, 9.245, 12.798], [8.534, 5.994, 7.731], [2.472, 7.943, 11.731], [9.028, 3.075, 6.473], [7.128, 1.481, 13.084], [9.868, 4.847, 9.712], [8.937, 9.77, 5.985], [0.573, 6.27, 11.496], [9.098, 7.178, 5.359], [3.725, 9.862, 5.38], [1.899, 6.135, 6.879], [9.054, 9.864, 9.489], [8.52, 4.809, 8.841], [6.241, 7.93, 13.048], [2.922, 4.879, 6.64], [5.168, 9.394, 6.003], [10.449, 7.977, 7.35], [7.532, 0.197, 12.16], [0.84, 8.941, 5.117], [6.716, 8.614, 9.352], [0.31, 1.158, 10.366], [9.145, 0.181, 12.04], [1.046, 2.462, 11.0], [6.382, 10.398, 5.57], [2.355, 1.893, 7.832], [1.194, 7.596, 10.82], [3.987, 2.188, 9.843], [5.997, 2.666, 13.038], [8.192, 1.866, 5.776], [3.704, 1.428, 11.273], [2.261, 3.598, 5.848], [1.566, 7.3, 9.259], [8.988, 4.465, 5.621], [10.139, 4.973, 11.31], [7.244, 5.238, 11.577], [3.982, 2.414, 25.458], [9.358, 4.134, 21.963], [2.693, 4.167, 25.828], [5.641, 7.627, 20.557], [1.316, 4.166, 24.358], [0.194, 9.416, 24.062], [7.974, 5.909, 23.868], [7.968, 9.411, 23.867], [7.235, 8.606, 16.537], [3.978, 9.414, 25.459], [10.195, 5.923, 20.333], [5.447, 5.915, 24.061], [5.132, 7.664, 25.88], [6.796, 3.92, 22.12], [2.72, 9.414, 23.876], [5.589, 4.275, 20.542], [3.602, 4.326, 17.263], [0.428, 4.021, 20.525], [4.117, 4.332, 21.972], [7.938, 7.663, 25.82], [6.817, 0.623, 22.205], [0.454, 1.032, 18.251], [1.315, 7.667, 24.36], [6.856, 5.866, 16.87], [2.687, 0.664, 25.83], [2.984, 9.346, 21.769], [1.543, 7.635, 22.104], [3.984, 5.914, 25.456], [7.032, 5.897, 20.4], [6.567, 4.166, 24.353], [6.18, 3.594, 18.46], [10.379, 7.667, 25.883], [5.134, 4.165, 25.881], [2.69, 7.667, 25.832], [1.579, 0.655, 22.316], [1.579, 4.244, 22.206], [9.227, 9.414, 25.451], [2.724, 5.918, 23.875], [0.196, 2.416, 24.062], [5.443, 9.416, 24.063], [4.53, 5.939, 20.006], [9.229, 2.415, 25.452], [5.492, 0.578, 20.622], [0.397, 0.725, 20.681], [5.13, 0.666, 25.883], [3.088, 2.476, 21.801], [7.937, 0.667, 25.816], [10.377, 0.665, 25.88], [0.345, 7.931, 20.261], [4.476, 9.346, 20.332], [7.94, 4.168, 25.829], [6.868, 7.768, 22.208], [6.56, 0.666, 24.351], [7.971, 2.423, 23.868], [8.294, 9.473, 21.788], [0.199, 5.917, 24.067], [10.381, 4.164, 25.882], [9.686, 2.41, 20.199], [1.314, 0.666, 24.358], [9.228, 5.913, 25.454], [8.928, 7.835, 18.641], [0.447, 3.856, 18.272], [6.563, 7.666, 24.35], [4.133, 7.541, 21.988], [2.905, 5.97, 21.57], [1.652, 9.615, 20.307], [6.025, 7.936, 18.413], [2.722, 2.412, 23.876], [8.484, 5.967, 21.749], [5.444, 2.416, 24.063], [8.264, 2.383, 21.744], [9.41, 7.765, 21.844], [2.68, 4.174, 14.526], [7.682, 8.966, 18.27], [6.245, 1.625, 16.473], [4.15, 6.9, 17.387], [7.163, 1.839, 20.004], [9.39, 0.724, 22.141], [4.062, 4.096, 15.465], [6.206, 7.524, 14.617], [0.478, 2.526, 15.91], [2.923, 10.442, 17.588], [4.507, 0.659, 16.74], [4.049, 0.642, 22.049], [3.701, 1.951, 15.883], [9.661, 9.645, 20.231], [0.513, 10.268, 15.838], [7.0, 9.365, 20.149], [1.578, 9.442, 16.844], [10.39, 2.458, 17.464], [5.417, 0.733, 18.474], [1.723, 2.304, 20.372], [0.722, 8.586, 18.052], [4.8, 9.833, 15.735], [8.602, 2.695, 17.414], [1.503, 6.081, 17.351], [4.712, 5.73, 15.347], [4.642, 2.447, 20.418], [8.092, 0.198, 18.057], [2.843, 5.897, 18.333], [2.336, 8.332, 15.855], [2.291, 7.149, 19.683], [2.323, 4.748, 19.769], [5.862, 7.132, 16.466], [6.955, 2.066, 18.081]]}, "structure_after_r2SCAN": {"cell_angstrom": [10.5, 10.5, 31.0], "elements": "O O O O O O O O Si O Si O O O Si O Si O O Si O Si O O Si Si Si O O O Si O O O Si O Si O O O Si O O O O O O O O Si Si Si Si O Si O O O O Si O O Si O Si O Si O O O Si Si Hf O O Hf Hf O O O O Hf O O O O O Hf O Hf O O O O Hf O O Hf O Hf O Hf O O O O O O Hf O O O O Hf Hf Hf O Hf O O Hf O O O Hf O Hf O O O Hf Hf O O Hf O Hf O O O Hf O Hf O O Mo O O O O Mo O O O Mo O O O O O Tc Tc O O O O O O O O O Mo O O O Mo Mo", "tags": "001010101101101100101000000111100101010101101000101000101111001110101011212122221212212111121121211212122211222212112122112122122122112111121211111111111111111111111111111111111", "positions_angstrom": [[5.346, 7.885, 5.436], [6.791, 5.822, 5.836], [6.978, 0.35, 10.562], [0.037, 2.566, 6.652], [6.527, 6.602, 11.92], [3.437, 4.273, 8.071], [8.731, 5.257, 12.079], [1.665, 0.792, 5.683], [3.816, 8.752, 11.397], [6.486, 3.887, 12.044], [1.586, 2.216, 6.446], [7.282, 5.033, 9.871], [0.48, 9.031, 10.881], [2.336, 8.826, 7.182], [7.503, 10.056, 9.213], [1.699, 3.425, 9.821], [7.77, 0.373, 6.284], [4.191, 5.452, 5.812], [5.84, 3.161, 14.425], [1.474, 7.513, 7.658], [4.772, 1.917, 12.367], [8.383, 5.905, 6.106], [7.542, 0.557, 7.88], [5.347, 9.317, 7.632], [9.937, 8.491, 5.896], [5.214, 8.133, 8.747], [2.143, 9.734, 5.821], [0.185, 3.583, 11.845], [4.823, 8.439, 12.591], [4.216, 8.123, 9.95], [10.064, 10.318, 10.644], [5.153, 6.782, 7.831], [8.458, 3.424, 7.971], [2.25, 1.908, 11.884], [2.932, 2.97, 8.886], [3.667, 10.338, 11.163], [5.375, 6.476, 6.234], [7.26, 9.158, 12.651], [8.534, 5.994, 7.731], [2.506, 7.908, 11.746], [9.028, 3.075, 6.473], [7.195, 1.4, 12.98], [9.863, 4.862, 9.714], [8.937, 9.77, 5.985], [0.532, 6.333, 11.494], [9.098, 7.178, 5.359], [3.725, 9.862, 5.38], [1.899, 6.135, 6.879], [9.094, 9.846, 9.446], [8.52, 4.809, 8.841], [6.298, 7.883, 12.902], [2.922, 4.879, 6.64], [5.168, 9.394, 6.003], [10.449, 7.977, 7.35], [7.608, 0.128, 12.066], [0.84, 8.941, 5.117], [6.747, 8.584, 9.316], [0.309, 1.228, 10.316], [9.218, 0.142, 11.981], [1.048, 2.511, 10.994], [6.382, 10.398, 5.57], [2.355, 1.893, 7.832], [1.235, 7.612, 10.802], [3.974, 2.185, 9.862], [6.108, 2.597, 12.93], [8.192, 1.866, 5.776], [3.688, 1.447, 11.3], [2.261, 3.598, 5.848], [1.603, 7.276, 9.253], [8.988, 4.465, 5.621], [10.126, 5.015, 11.306], [7.224, 5.208, 11.492], [4.534, 2.047, 25.13], [9.897, 3.773, 21.645], [3.245, 3.8, 25.5], [6.161, 7.263, 20.251], [1.869, 3.799, 24.03], [0.747, 9.05, 23.733], [8.526, 5.542, 23.539], [8.521, 9.044, 23.538], [7.776, 8.19, 16.281], [4.531, 9.047, 25.13], [10.711, 5.567, 20.016], [6.0, 5.548, 23.732], [5.685, 7.297, 25.551], [7.334, 3.539, 21.764], [3.273, 9.048, 23.547], [6.108, 3.926, 20.211], [4.166, 4.099, 17.168], [0.962, 3.671, 20.218], [4.661, 3.972, 21.648], [8.491, 7.296, 25.491], [7.36, 0.253, 21.868], [0.98, 0.642, 17.937], [1.868, 7.3, 24.031], [7.128, 5.48, 16.47], [3.24, 0.298, 25.501], [3.508, 8.984, 21.443], [2.074, 7.273, 21.803], [4.537, 5.547, 25.128], [7.557, 5.534, 20.081], [7.12, 3.799, 24.025], [6.794, 3.221, 18.167], [10.931, 7.3, 25.555], [5.687, 3.798, 25.552], [3.243, 7.3, 25.503], [2.128, 0.302, 21.974], [2.115, 3.86, 21.896], [9.779, 9.047, 25.122], [3.276, 5.551, 23.546], [0.749, 2.05, 23.734], [5.995, 9.05, 23.735], [5.049, 5.596, 19.681], [9.781, 2.049, 25.123], [6.018, 0.216, 20.3], [0.937, 0.374, 20.35], [5.683, 0.299, 25.554], [3.625, 2.114, 21.474], [8.49, 0.3, 25.487], [10.93, 0.298, 25.551], [0.833, 7.582, 19.938], [5.005, 8.985, 20.014], [8.492, 3.801, 25.5], [7.422, 7.407, 21.873], [7.112, 0.299, 24.022], [8.523, 2.056, 23.539], [8.833, 9.128, 21.469], [0.752, 5.55, 23.738], [10.934, 3.797, 25.553], [10.212, 2.065, 19.846], [1.866, 0.299, 24.029], [9.781, 5.546, 25.125], [9.469, 7.423, 18.367], [1.056, 3.458, 17.946], [7.115, 7.299, 24.021], [4.674, 7.186, 21.682], [3.435, 5.61, 21.308], [2.156, 9.251, 19.987], [6.576, 7.595, 18.127], [3.275, 2.045, 23.548], [9.017, 5.61, 21.423], [5.997, 2.05, 23.734], [8.804, 2.027, 21.413], [9.949, 7.419, 21.515], [2.941, 3.881, 14.487], [8.262, 8.603, 17.992], [6.743, 1.371, 16.164], [4.577, 6.756, 17.164], [7.712, 1.411, 19.648], [9.938, 0.374, 21.806], [4.387, 3.959, 15.327], [6.444, 7.376, 14.427], [1.032, 2.092, 15.617], [3.41, 10.003, 17.174], [4.966, 0.383, 16.458], [4.59, 0.285, 21.721], [4.159, 1.743, 15.758], [10.161, 9.308, 19.875], [0.996, 9.91, 15.462], [7.539, 9.001, 19.815], [2.059, 9.023, 16.409], [10.942, 2.077, 17.165], [5.946, 0.361, 18.135], [2.261, 1.953, 20.035], [1.229, 8.228, 17.669], [5.326, 9.726, 15.287], [9.164, 2.334, 17.058], [1.989, 5.759, 17.099], [4.878, 5.63, 15.088], [5.181, 2.088, 20.078], [8.621, -0.155, 17.688], [3.32, 5.65, 18.107], [2.767, 7.91, 15.389], [2.811, 6.874, 19.416], [2.818, 4.455, 19.526], [6.244, 6.866, 16.231], [7.511, 1.679, 17.747]]}, "run_times": ["melt and quench of 2 cells with the learned potential PET-MAD, 64 runs (177 atoms): 2,484 to 8,202 s each on 4 vCPUs (AMD EPYC, Intel Xeon).", "r²SCAN relaxation, 128 runs (177 atoms): 149 to 1,150 s each on 16 vCPUs (AMD EPYC, Intel Xeon).", "HSE06 single point, 4 runs (177 atoms): 838 to 1,922 s each on 16 vCPUs (AMD EPYC, Intel Xeon)."]}